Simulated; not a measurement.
{"formula": "Ta2Nb10RuAu3", "space_group": "Pmmm", "property": "electric field gradients and quadrupole couplings", "method": {"name": "r²SCAN", "program": "dft", "known_error": "These runs use's own PAW data, which differ from the ground state's."}, "notes": ["The gradients are for atoms at rest. Vzz is the tensor's principal value of largest size. A coupling is the size of eQVzz/h, for the isotope's tabulated quadrupole moment Q (Stone, IAEA, INDC(NDS)-0833, 2021). A site's number counts its element's sites in the structure's order.", "Spin–orbit coupling is left out, which can move the gradients at and beside Ta and Au. In our tests it moved some heavy elements' by next to nothing, and Bi's in Bi₂Se₃ by over half."], "caution": "Some of these results are doubtful; see the notes after them.", "structure": {"cell": {"a": 5.181, "b": 5.191, "c": 10.444}, "sites": [["Ta", "2q", 0, 0, 0.1237], ["Nb", "2k", 0.255, 0.5, 0], ["Nb", "2l", 0.249, 0.5, 0.5], ["Nb", "2q", 0, 0, 0.3759], ["Nb", "4v", 0.5, 0.245, 0.2448], ["Ru", "1b", 0.5, 0, 0], ["Au", "1d", 0.5, 0, 0.5], ["Au", "2r", 0, 0.5, 0.2491]], "relaxed_in": "r²SCAN", "starting_structure": "a calculated one, made by putting other elements into a structure from the Materials Project or the Crystallography Open Database and relaxing it with the learned potential PET-OMat"}, "values": {"sites": {"Ta": {"Vzz_1e21_V_per_m2": -16.4, "asymmetry": 0.9, "isotope": "181Ta", "quadrupole_coupling_size_MHz": 1254, "highest_NQR_line_MHz": 245}, "Nb1": {"Vzz_1e21_V_per_m2": 9.63, "asymmetry": 0.65, "isotope": "93Nb", "quadrupole_coupling_size_MHz": 74.5, "highest_NQR_line_MHz": 12.0}, "Nb2": {"Vzz_1e21_V_per_m2": 8.77, "asymmetry": 0.25, "isotope": "93Nb", "quadrupole_coupling_size_MHz": 67.8, "highest_NQR_line_MHz": 11.2}, "Nb3": {"Vzz_1e21_V_per_m2": 5.83, "asymmetry": 0.03, "isotope": "93Nb", "quadrupole_coupling_size_MHz": 45.1, "highest_NQR_line_MHz": 7.52}, "Nb4": {"Vzz_1e21_V_per_m2": 8.79, "asymmetry": 0.22, "isotope": "93Nb", "quadrupole_coupling_size_MHz": 68.0, "highest_NQR_line_MHz": 11.3}, "Ru": {"Vzz_1e21_V_per_m2": 0.49, "asymmetry": 0.02, "isotope": "101Ru", "quadrupole_coupling_size_MHz": 5.41, "highest_NQR_line_MHz": 1.62}, "Au1": {"Vzz_1e21_V_per_m2": 1.76, "asymmetry": 0.62, "Vzz_axis": "along c", "isotope": "197Au", "quadrupole_coupling_size_MHz": 23.2, "highest_NQR_line_MHz": 12.3}, "Au2": {"Vzz_1e21_V_per_m2": -0.99, "asymmetry": 0.37, "Vzz_axis": "along b", "isotope": "197Au", "quadrupole_coupling_size_MHz": 13.1, "highest_NQR_line_MHz": 6.68}}}, "ground_state": {"method": "r²SCAN", "program": "dft", "energy_above_hull_meV_per_atom": 17, "magnetic_order": "none"}, "notes_on_the_results": {"notes": ["At Au1, a coarser mesh of k-points changes the gradient by 5%.", "At Au2, a coarser mesh of k-points changes the gradient by 10%.", "By Löwdin's projections in the DFT code, Au1's d orbitals hold 9.40 electrons, and dxy + dx²−y² − (dxz + dyz)/2 − dz² is 0.00, with z along the axis of Vzz; Au2's d orbitals hold 9.40 electrons, and dxy + dx²−y² − (dxz + dyz)/2 − dz² is +0.01, with z along the axis of Vzz. These counts move charge from anions to cations, so they compare only between sites with like neighbours, and to about 0.03 electron. A positive imbalance makes Vzz more positive, but uneven p orbitals, which aren't counted, often outweigh it.", "The gradient at Au1 and Au2 is less sure than the known error says. Those of linear gold(I) were 11 to 38% too small, and those of square-planar gold(III) up to 1.9 mm/s off, most of all where the measured one is near zero.", "At Ta, Nb1, Nb2, Nb3, Nb4 and Ru, a coarser mesh of k-points may change the gradient by up to a quarter, or by 0.04 × 10²¹ V/m² where it is small.", "Where the asymmetry is near 1, Vzz's sign and axis say little."]}, "run_times": {"this_property": ["r²SCAN single point with electric field gradients (16 atoms, 648 k-points): 4.6 min on 4 vCPUs (Intel Xeon).", "r²SCAN single point with electric field gradients on a coarser k-mesh as a check (16 atoms, 320 k-points): 2.7 min on 4 vCPUs (Intel Xeon).", "r²SCAN single point (16 atoms, 320 k-points): 26 s on 16 vCPUs (Intel Xeon).", "Together these used 36 vCPU-minutes."]}}